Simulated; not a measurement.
{"formula": "Ba2Ag3AuBi4", "space_group": "P-4m2", "property": "optical response and colour of a metal", "method": {"name": "r²SCAN+rVV10", "program": "dft", "known_error": "In our tests on 21 metals, its reflectance near 633 nm missed the measured one by 4 percentage points in the median, but by 19 to 28 in copper, TiN and AuAl₂, and in an earlier test by 38 in VN."}, "notes": ["The spectrum is that of independent particles, without local fields or spin–orbit coupling. The free electrons' damping isn't calculated, but taken as 0.1 eV. The transitions between bands are smeared by 0.1 eV, and their lifetimes, which would smooth peaks and dips, are left out.", "A reflectance is a flat surface's at normal incidence, and the colour is that of its mirror reflection in daylight. They and ε are means over polarisations. The film is free-standing and has that mean ε, and the sunlight is AM1.5G. The sphere is far smaller than the wavelength, and a value for a range is a mean over photon energy.", "r²SCAN+rVV10 puts the filled d bands of Ag too high, so any transitions from them begin too low, in a true metal by some tenths of an eV.", "The lowest plasmon is taken as the first energy at which ε₁ rises through zero with an ε₂ under 2, or under 5 if that zero is sharp. The strongest peak of energy loss can lie far higher. Over 8 eV ε₁ often grazes zero, so the plasmon can be many eV wide, and another zero could have counted. Its energy hasn't been tested against measurement."], "structure": {"cell": {"a": 4.95, "c": 11.722}, "sites": [["Ba", "2g", 0, 0.5, 0.2345], ["Ag", "1a", 0, 0, 0], ["Ag", "2g", 0, 0.5, 0.6342], ["Au", "1b", 0.5, 0.5, 0], ["Bi", "1c", 0.5, 0.5, 0.5], ["Bi", "1d", 0, 0, 0.5], ["Bi", "2g", 0, 0.5, 0.8717]], "relaxed_in": "r²SCAN+rVV10", "starting_structure": "a calculated one from the Alexandria database"}, "values": {"unscreened_plasma_energy_of_free_electrons_eV": 3.98, "least_unscreened_plasma_energy_over_polarisations_eV": 1.76, "polarisation_of_plasmon_and_onset": "across c", "lowest_plasmon_eV": 10.65, "interband_onset_eV": null, "reflectance_percent": {"450 nm": 50, "550 nm": 49, "633 nm": 45, "650 nm": 45}, "permittivity_at_633_nm": {"ε1": 6.0, "ε2": 16}, "interband_ε2": {"0.5 eV": 34, "0.75 eV": 27, "1 eV": 16, "1.25 eV": 14, "1.5 eV": 10, "2 eV": 16, "3 eV": 13, "5 eV": 6.4}, "colour_CIELAB": {"L*": 75, "a*": -3, "b*": -2, "C*": 4}, "sunlight_absorbed_by_an_opaque_piece_percent": 48, "daylight_through_a_10_nm_film_percent": 26, "width_of_hyperbolic_range_eV": 0.0, "absorption_of_a_small_sphere_in_water_um2_per_um3": {"400 to 700 nm": 16, "700 to 1350 nm": 8.0}, "mean_interband_ε2_from_800_to_2500_nm": 19}, "ground_state": {"method": "r²SCAN+rVV10", "program": "dft", "energy_above_hull_meV_per_atom": 40, "magnetic_order": "none"}, "notes_on_the_results": {"notes": ["The free electrons' plasma energy is 3.98 eV (4.7 across c and 1.8 along c). The plasmon is given for light polarised across c, where the crystal conducts best. That polarisation's ε₁ first rises through zero at 1.58 eV, but with an ε₂ of 11 that is too damped to count as a plasmon. The lowest zero that is sharp, or has little loss, is the plasmon at 10.65 eV.", "Up to 8 eV, the mean ε₂ of the transitions between bands has a local peak of 18 at 2.3 eV. For light polarised across c, the ε₂ of the transitions between bands is already over 1 at 0.3 eV, the lowest energy that is looked at, so no onset is given. A clear window, in which it stays under 1 just above the plasmon, is looked for only where the plasmon lies under 5 eV.", "At 633 nm, depending on the polarisation, it reflects 44% across c and 47% along c, a contrast of 4 points by the unrounded values.", "Between 0.5 and 5 eV, a small sphere of it in water absorbs with its most prominent peak at 1.51 eV, where its cross-section for each volume is 12 μm² per μm³ and ε is −2.0 + 10i for the polarisation that absorbs most. By 5 eV that cross-section has risen further, to 79. The sphere's plasmon needs ε₁ near −3.5 and a small ε₂.", "From 0.66 eV to 1.57 eV, ε₁ is negative for one polarisation and positive for another, and that is the widest of several such stretches. But to count as hyperbolic it has to be larger in size than ε₂ in both, and no such range is 0.05 eV wide. Within that stretch it comes nearest at 1.04 eV, where ε is −16 + 20i across c and 9.3 + 12i along c."]}, "run_times": {"this_property": ["r²SCAN+rVV10 single point with independent-particle optics (10 atoms, 216 k-points, 168 bands, k·p interpolation between the k-points): 3.8 min on 4 vCPUs (AMD EPYC)."]}}